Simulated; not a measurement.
{"formula": "In2SeS2", "space_group": "P-3m1", "property": "Seebeck coefficient against doping and temperature", "of": {"carriers": "electrons"}, "method": {"name": "Boltzmann equation at a constant relaxation time, on r²SCAN's bands with spin–orbit coupling and without rVV10", "program": "The DFT code and BoltzTraP2 26.3.1", "known_error": "In our tests on 18 doped crystals with gaps under 1 eV in r²SCAN, it missed 76 measured coefficients by 24 μV/K in the median, and nine in ten by under 100."}, "notes": ["BoltzTraP2 interpolated the bands from 447 k-points that symmetry leaves distinct, and misses further points near the edges by about 1 meV.", "Each mass is that of one parabolic band with as many electrons and the same conductivity or Seebeck coefficient. Those are of the electrons alone, and count the undoped crystal's own among them.", "The values without an axis are for grains of all orientations side by side.", "While one sign of carrier conducts, the coefficient depends on how the relaxation time changes with energy, and not on its length. The second set of values has scattering in proportion to the density of states, which in doped crystals missed measurements by more, nearly always falling short, and sometimes had the wrong sign.", "The highest power factor is sought among the dopings of 10¹⁷ to 10²¹ per cm³ that give the coefficient the carriers' own sign, and leave the Fermi level within 0.5 eV of the gap.", "Doping only moves the Fermi level in the static crystal's bands, which is crude at 10²¹ per cm³. Phonon drag and polarons are left out, and whether the crystal can be so doped or so heated isn't calculated."], "caution": "Some of these results are doubtful; see the notes after them.", "structure": {"cell": {"a": 3.854, "c": 9.186}, "sites": [["In", "2d", "1/3", "2/3", 0.2049], ["Se", "1a", 0, 0, 0], ["S", "2d", "1/3", "2/3", 0.6649]], "relaxed_in": "r²SCAN+rVV10", "starting_structure": "a calculated one from the Alexandria database"}, "values": {"net_doping_per_cm3": [1e+18, 1e+19, 1e+20, 1e+21], "seebeck_coefficient_microvolt_per_K": {"300 K": [-430, -237, -83, -23], "600 K": [-491, -325, -146, -44], "900 K": [-266, -332, -192, -64]}, "seebeck_coefficient_with_scattering_by_density_of_states_microvolt_per_K": {"300 K": [-379, -191, -53, -4], "600 K": [-462, -274, -102, -15], "900 K": [-374, -310, -140, -28]}, "seebeck_coefficient_by_axis_microvolt_per_K": {"a": {"300 K": [-430, -238, -84, -26], "600 K": [-505, -327, -148, -49], "900 K": [-338, -350, -196, -70]}, "c": {"300 K": [-428, -236, -80, -5], "600 K": [-442, -319, -139, -15], "900 K": [-67, -268, -178, -27]}}, "conductivity_over_relaxation_time_1e18_per_ohm_m_s": {"300 K": [0.11, 1.0, 9.9, 73], "600 K": [0.11, 0.99, 9.5, 72], "900 K": [0.55, 1.1, 9.1, 71]}, "conductivity_over_relaxation_time_by_axis_1e18_per_ohm_m_s": {"a": {"300 K": [0.12, 1.2, 12, 93], "600 K": [0.13, 1.2, 11, 92], "900 K": [0.6, 1.3, 11, 91]}, "c": {"300 K": [0.072, 0.71, 6.5, 34], "600 K": [0.074, 0.66, 6.1, 32], "900 K": [0.44, 0.75, 5.6, 31]}}, "undoped_seebeck_coefficient_microvolt_per_K": {"600 K": -337, "900 K": -239}, "undoped_seebeck_coefficient_with_scattering_by_density_of_states_microvolt_per_K": {"600 K": -561, "900 K": -381}, "undoped_seebeck_coefficient_by_axis_microvolt_per_K": {"a": {"600 K": -475, "900 K": -324}, "c": {"600 K": -18, "900 K": -20}}, "undoped_conductivity_over_relaxation_time_1e18_per_ohm_m_s": {"600 K": 0.035, "900 K": 0.51}, "undoped_conductivity_over_relaxation_time_by_axis_1e18_per_ohm_m_s": {"a": {"600 K": 0.037, "900 K": 0.55}, "c": {"600 K": 0.032, "900 K": 0.43}}, "undoped_carriers_of_each_sign_per_cm3": {"600 K": 2.8e+17, "900 K": 4.4e+18}, "fermi_level_above_the_conduction_band_bottom_eV": {"300 K": [-0.06, 0.0, 0.12, 0.48], "600 K": [-0.18, -0.06, 0.1, 0.48], "900 K": [-0.2, -0.13, 0.06, 0.47]}, "conductivity_mass_in_electron_masses": {"300 K": [0.27, 0.27, 0.29, 0.39], "600 K": [0.28, 0.28, 0.3, 0.39], "900 K": [0.3, 0.3, 0.31, 0.4]}, "seebeck_mass_in_electron_masses": {"300 K": [0.61, 0.61, 0.62, 0.75], "600 K": [0.62, 0.62, 0.63, 0.73], "900 K": [0.64, 0.64, 0.65, 0.72]}, "highest_power_factor_over_relaxation_time_1e10_W_per_m_K2_s": {"300 K": 7.5, "600 K": 20, "900 K": 37}, "doping_at_that_power_factor_per_cm3": {"300 K": 4e+19, "600 K": 1e+20, "900 K": 2e+20}, "seebeck_coefficient_at_that_power_factor_microvolt_per_K": {"300 K": -133, "600 K": -136, "900 K": -135}, "gap_of_these_bands_eV": 0.66}, "ground_state": {"method": "r²SCAN+rVV10", "program": "dft", "energy_above_hull_meV_per_atom": 35, "magnetic_order": "none"}, "notes_on_the_results": {"notes": ["The undoped crystal's own electrons and holes change the coefficient by 10 μV/K or more up to 10¹⁸ per cm³ at 600 K and up to 10¹⁹ at 900 K, and the second set's often at heavier doping and lower temperature too. Those values hang on the gap, and on giving electrons and holes the same relaxation time. r²SCAN usually makes a gap too narrow. HSE06 gives these bands a gap of 1.02 eV.", "The bands have a gap of 0.66 eV, against a gap of 0.67 eV without spin–orbit coupling.", "Within 0.3 eV of their bottom, the conduction bands have minima at M (3 valleys). Valleys with a barrier of under 15 meV between them count as one.", "The undoped values hang on the gap, and the coefficient above all on the assumption that electrons and holes have the same relaxation time. At 300 K the gap is too wide for the sums to give them.", "The remaining notes are on the crystal's structure and ground state.", "The crystal's relaxation moved far from the starting structure.", "The crystal's relaxation began in space group C2/m with 10 atoms in the primitive cell, and ended within 0.03 Å of the higher symmetry of space group P-3m1.", "At its size, the gap in r²SCAN+rVV10 is typically 20 to 40% too narrow, by our tests, and can be under half the real one."]}, "run_times": {"this_property": ["r²SCAN single point, 2 runs (5 atoms): 6 s (72 k-points) and 8 s (400 k-points) on 4 vCPUs (AMD EPYC).", "r²SCAN single point with band energies, 4 runs (5 atoms, 243 k-points): from 6 s (bands at 26 k-points) to 8 s (bands at 140 k-points) on 4 vCPUs (AMD EPYC), summing to 27 s.", "r²SCAN+SOC single point with band energies, 3 runs (5 atoms, 243 k-points): from 4 s (bands at 50 k-points) to 24 s (bands at 223 k-points) on 16 vCPUs, summing to 46 s.", "BoltzTraP2, band interpolation and Boltzmann transport (5 atoms, 8 bands, 447 irreducible k-points): 9 s on 4 vCPUs (AMD EPYC).", "BoltzTraP2, band interpolation and search for valleys (5 atoms, 8 bands, 447 irreducible k-points): 6 s on 4 vCPUs (AMD EPYC).", "Together these used 16 vCPU-minutes."]}}